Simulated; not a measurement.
{"series": "One layer on PtSSe (S–Pt–Se from the bottom), parallel, on a common lattice", "what_changes": "the upper layer", "about": "These values are gathered from the members' own records, and the series may have further members that aren't given here. A pair of members is compared in the methods that have both. The methods disagree on it if two put it in opposite orders, each by more than any stated margin, and it's otherwise too close to tell if one is within that margin. Signs are counted likewise. A percentage is null where the mean size is within the margin. Agreement between methods doesn't show that they're right.", "quantities": [{"quantity": "the barrier to sliding out of the lower hollow, in meV per cell"}, {"quantity": "the binding energy, in meV/Å²"}, {"quantity": "the spacing in the lower hollow, in Å", "methods_and_checks": ["Plane-wave PAW DFT in VASP, for free-standing layers with static nuclei, each in its method's own structure. Any values in HSE06 or the RPA are instead single points on the r²SCAN+rVV10 structures. Each layer's type of structure is assumed, and it may never have been made in that form. r²SCAN+rVV10's steps are 10% off measured ones in bilayers and 20% in thicker stacks, for BN and dichalcogenides. It puts MoS₂'s above those of WS₂, MoSe₂ and WSe₂, where the one study of all four puts it lowest. Barriers, binding energies and gaps weren't checked against measurements, and the one wall's width that was is 51% too large. "], "members": [{"member": "PtSSe (Se–Pt–S from the bottom)", "r²SCAN+rVV10": 3.08, "LDA": 2.524}, {"member": "PtSSe (S–Pt–Se from the bottom)", "r²SCAN+rVV10": 2.804, "LDA": 2.264}], "agreement": {"margin": 0.005, "all methods": {"on_each_member's_sign": {"agree": 2, "disagree": 0}, "on_each_pair's_order": {"agree": 1, "disagree": 0}}, "LDA against r²SCAN+rVV10": {"on_each_member's_sign": {"agree": 2, "disagree": 0}, "on_each_pair's_order": {"agree": 1, "disagree": 0}, "mean_difference": -0.548, "mean_absolute_difference_as_percent_of_the_mean_size": 18.6, "mean_absolute_difference_in_changes_between_members_as_percent_of_their_mean_size": 5.8}}}, {"quantity": "the gap in the hollow that is lower in r²SCAN+rVV10, in eV", "methods_and_checks": ["Plane-wave PAW DFT in VASP, for free-standing layers with static nuclei, each in its method's own structure. Any values in HSE06 or the RPA are instead single points on the r²SCAN+rVV10 structures. Each layer's type of structure is assumed, and it may never have been made in that form. r²SCAN+rVV10's steps are 10% off measured ones in bilayers and 20% in thicker stacks, for BN and dichalcogenides. It puts MoS₂'s above those of WS₂, MoSe₂ and WSe₂, where the one study of all four puts it lowest. Barriers, binding energies and gaps weren't checked against measurements, and the one wall's width that was is 51% too large. "], "members": [{"member": "PtSSe (Se–Pt–S from the bottom)", "r²SCAN+rVV10": 1.239, "LDA": 0.55, "HSE06": 1.684}, {"member": "PtSSe (S–Pt–Se from the bottom)", "r²SCAN+rVV10": 0.868, "LDA": 0.241, "HSE06": 1.294}], "agreement": {"margin": 0.02, "all methods": {"on_each_member's_sign": {"agree": 2, "disagree": 0}, "on_each_pair's_order": {"agree": 1, "disagree": 0}}, "LDA against r²SCAN+rVV10": {"on_each_member's_sign": {"agree": 2, "disagree": 0}, "on_each_pair's_order": {"agree": 1, "disagree": 0}, "mean_difference": -0.658, "mean_absolute_difference_as_percent_of_the_mean_size": 62.5, "mean_absolute_difference_in_changes_between_members_as_percent_of_their_mean_size": 16.7}, "HSE06 against r²SCAN+rVV10": {"on_each_member's_sign": {"agree": 2, "disagree": 0}, "on_each_pair's_order": {"agree": 1, "disagree": 0}, "mean_difference": 0.435, "mean_absolute_difference_as_percent_of_the_mean_size": 41.3, "mean_absolute_difference_in_changes_between_members_as_percent_of_their_mean_size": 5.1}}}]}